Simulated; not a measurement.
{"formula": "BaAu4In2Al", "space_group": "R-3m", "property": "orbital make-up of the electronic states", "method": {"name": "r²SCAN, with Löwdin's projections of the states", "program": "our DFT code", "known_error": "In our tests on 61 crystals, our DFT code and VASP agreed within 0.05 eV on a centre and 1 point on a share nine times in ten, but another choice of orbitals often changes a share by 10 to 60% of itself, and typically moves a centre by 0.1 eV, or by 0.3 for an early metal's d and 0.7 for a metal's p."}, "notes": ["Our DFT code projects the states on free atoms' orbitals, made orthogonal by Löwdin's method, and our own script averages over energy, so counts and shares are approximate.", "A shell's centre is the mean energy of the middle 80% of its filled states, over all its element's atoms, and its marks are the means around their 10% and 90% points. Its count includes its share of the bonds, so a formally empty shell has one too.", "Energies are from the Fermi level, and states are counted down to −12 eV, or −17 for Ba 5p, In 5s, In 5p and Al 3p. A shell may have gaps between its marks, so its centre is a mean and needn't be a level. Weight in a distant band can pull a mark far out, and the centre too.", "Densities of states are of both spins, and are converged to about 5%, except beside narrow peaks and in dips. Those at the Fermi level are averaged over about 0.1 eV, so beside a steep edge they take in its tail.", "The rest of the states lies in shells that aren't named, such as most elements' outer s, or in no orbital, as between the atoms. Most metals' empty p shells aren't projected on, so their neighbours' counts and shares take in part of that weight.", "The empty d shell of Ba is projected on for the shares, and not for the counts.", "The d shell of Ba is wide enough to take in part of the neighbours' states, so its weight at the Fermi level can be too high.", "These states are calculated without spin–orbit coupling, which would split Au 5d, Ba 5p and In 5p."], "values": {"filled_shells": {"Ba 5p": {"electrons_per_atom": 6.0, "centre_eV": -13.78, "lower_mark_eV": -13.9, "upper_mark_eV": -13.6}, "Au 5d": {"electrons_per_atom": 9.7, "centre_eV": -4.99, "lower_mark_eV": -6.4, "upper_mark_eV": -3.7}, "In 5s": {"electrons_per_atom": 1.5, "centre_eV": -5.44, "lower_mark_eV": -8.4, "upper_mark_eV": -1.2}, "In 5p": {"electrons_per_atom": 2.3, "centre_eV": -3.23, "lower_mark_eV": -7.4, "upper_mark_eV": -0.5}, "Al 3p": {"electrons_per_atom": 2.3, "centre_eV": -4.56, "lower_mark_eV": -8.0, "upper_mark_eV": -0.6}}, "states_at_the_fermi_level_per_eV_per_atom": 0.31, "mean_states_per_eV_per_atom_in_ranges_from_the_fermi_level": {"−1.5 to 0 eV": 0.34, "−0.3 to 0 eV": 0.34, "0 to 0.3 eV": 0.29, "0 to 1.5 eV": 0.37}, "shares_at_the_fermi_level_percent": {"In 5p": 27, "Ba 5d": 20, "Al 3p": 12, "Au 5d": 11, "In 5s": 8, "the rest": 22}, "states_at_the_fermi_level_per_eV_per_atom_of_its_element": {"Ba 5d": 0.51, "Au 5d": 0.067, "In 5s": 0.097, "In 5p": 0.34, "Al 3p": 0.29}}, "structure": {"cell": {"a": 4.65, "c": 29.615}, "sites": [["Ba", "3a", 0, 0, 0], ["Au", "6c", 0, 0, 0.146], ["Au", "6c", 0, 0, 0.4089], ["In", "6c", 0, 0, 0.2441], ["Al", "3b", 0, 0, 0.5]], "relaxed_in": "r²SCAN", "starting_structure": "a calculated one from the Alexandria database"}, "ground_state": {"method": "r²SCAN", "program": "our DFT code", "energy_above_hull_meV_per_atom": 115, "magnetic_order": "none"}, "notes_on_the_results": {"notes": ["Within 1.5 eV of the Fermi level the density of states, per eV and atom and averaged over about 0.1 eV, is highest (0.55) at +1.05 eV. Within 1.5 eV of the Fermi level it is lowest (0.28) at +0.35 eV."]}, "run_times": {"this_property": ["Our DFT code, r²SCAN single point with density of states, 2 runs (8 atoms, 9×9×9 k-mesh, 17×17×17 k-mesh for the density of states): 23 to 45 s each on 16 vCPUs.", "Of these, the runs added for the analysis of the shells (methods run: r²SCAN) used 12 vCPU-minutes.", "Of these, the runs added for the analysis of the Fermi level (methods run: r²SCAN) used 6.1 vCPU-minutes.", "A calculation may also rest on runs that weren't added for it."]}}